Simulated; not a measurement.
{"formula": "PrNdO2Cl2", "space_group": "P4mm", "property": "effective masses", "method": {"name": "r²SCAN without spin–orbit coupling or phonons, as the bare bands' conductivity masses, averaged over each edge's carriers at 300 K", "program": "Our DFT code and BoltzTraP2 26.3.1", "known_error": "We have no test with 4f electrons in the core, and in our tests against HSE06 with spin–orbit coupling, r²SCAN's mean masses were 8% off for the electrons of 12 semiconductors and 13% off for the holes of nine, which were mostly too light."}, "notes": ["A carrier's mass is the harmonic mean over directions.", "The distance to the next band is the least at one k-point, among the states within 0.1 eV of the edge.", "Real 4f levels, which are left out, can lie within the gap, and then take the place of a band edge.", "Coordinates of k are in the reciprocal axes of the conventional cell.", "The remaining notes are on the crystal's structure and ground state.", "Pr and Nd are calculated as trivalent, with their 4f electrons held in the core, so those moments and levels are left out. Their PAW files are pslibrary's, regenerated with an added f projector that was set by agreement with VASP.", "Pr's filled 4f level can really lie above the anions' bands, and narrow the gap greatly.", "The gap in r²SCAN is usually too narrow, unless a real 4f level lies inside it."], "values": {"electron_mass_mₑ": 0.52, "electron_masses_by_direction_mₑ": {"in the ab plane": 0.46, "along c": 0.71}, "electron_density_of_states_mass_mₑ": 0.53, "effective_density_of_conduction_states_at_300_K_per_cm3": 9.6e+18, "conduction_bottom_at": "Γ", "distance_to_the_next_conduction_band_eV": 0.43, "hole_mass_mₑ": 2.6, "hole_masses_by_direction_mₑ": {"in the ab plane": 1.9, "along c": 8.0}, "hole_density_of_states_mass_mₑ": 14, "effective_density_of_valence_states_at_300_K_per_cm3": 1.4e+21, "valence_top_at": "near k = (0.17, 0.17, 0)", "distance_to_the_next_valence_band_eV": 0.0}, "structure": {"cell": {"a": 4.072, "c": 6.825}, "sites": [["Pr", "1a", 0, 0, 0], ["Nd", "1b", 0.5, 0.5, 0.3489], ["O", "2c", 0.5, 0, 0.1772], ["Cl", "1a", 0, 0, 0.5462], ["Cl", "1b", 0.5, 0.5, 0.803]], "relaxed_in": "r²SCAN", "starting_structure": "a calculated one from the Open Quantum Materials Database"}, "ground_state": {"method": "r²SCAN", "program": "our DFT code", "energy_above_hull_meV_per_atom": 1, "magnetic_order_without_4f_moments": "none"}, "notes_on_the_results": {"notes": ["The valence band comes within 0.02 eV of its top at Γ too."]}, "run_times": {"this_property": ["Our DFT code, r²SCAN single point with band energies, 7 runs (6 atoms, 72 k-points): from 6 s (bands at 1 k-point) to 23 s (bands at 320 k-points) on 4 vCPUs, summing to 94 s.", "BoltzTraP2, band interpolation and Boltzmann transport (6 atoms, 5 bands, 659 irreducible k-points): 29 s on 4 vCPUs (AMD EPYC).", "Together these used 8.2 vCPU-minutes."]}}